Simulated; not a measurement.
{"formula": "Sc2Fe3Co", "space_group": "P6_3/mmc", "property": "magnetic ground state among collinear orders", "method": {"name": "r²SCAN", "program": "dft", "known_error": "On metals of V to Ni other than oxides and halides in our tests, it told rightly whether a magnet has a net moment or is an antiferromagnet in 82 of 96, made strong magnets' net moments 14% too large on average, and gave moments to 13 of 22 that have no magnetic order. Its competing phases and elements may have used any of our builds. Put on one zero, their energies agreed within 0.13 meV per atom in nine of ten, but about one magnetic run in fifty ended in another state."}, "notes": ["The moments are spins alone, and a site's is that within a sphere whose radius is about 0.4 of its atom's shortest bond.", "Moments that are too large can reverse the polarisation's sign, as they do in iron.", "r²SCAN puts the magnetic metals Cr, Fe and Co too low in energy beside many of their compounds, so one that has been made can seem unstable, most of all where that element is among its competing phases.", "In our tests r²SCAN made most magnetic metals' net moments too large, a few by over half. A weak moment can be several times too large, and even a large one may not be real."], "caution": "Some of these results are doubtful; see the notes after them.", "values": {"magnetic_order": "ferrimagnetic", "kind_of_order_is_decided_in_this_method": true, "net_moment_μB_per_formula_unit": 6.88, "magnetisation_T": 0.92, "site_moments_μB": {"Sc": -0.65, "Fe": 2.64, "Co": 1.77}, "spin_polarisation_at_fermi_level_percent": -7, "list_of_orders": [{"order": "parallel spins on Fe and Co with Sc opposed", "energy_meV_per_magnetic_atom": 0}, {"order": "spins opposed in none of the Co–Fe pairs at 2.48 Å and 1/3 of the Fe–Fe pairs at 2.50 Å", "energy_meV_per_magnetic_atom": 162}, {"order": "spins opposed in 1/3 of the Co–Fe pairs at 2.48 Å and 1/3 of the Fe–Fe pairs at 2.50 Å (1.2 μB on Co)", "energy_meV_per_magnetic_atom": 203}]}, "structure": {"cell": {"a": 4.997, "c": 8.067}, "sites": [["Sc", "4f", "1/3", "2/3", 0.062], ["Fe", "6h", 0.8329, 0.6658, 0.25], ["Co", "2a", 0, 0, 0]], "relaxed_in": "r²SCAN", "starting_structure": "a calculated one from the Alexandria database"}, "ground_state": {"method": "r²SCAN", "program": "dft", "energy_above_hull_meV_per_atom": 22}, "notes_on_the_results": {"notes": ["By their coarse meshes of k-points, the list's energies can be several meV off.", "The polarisation is averaged over about 0.1 eV, and is negative since it favours the minority spin.", "The crystal lies 22 meV per atom above another structure of this formula, one from Alexandria in space group R-3m.", "This is the lowest state found from 12 collinear starts. The list's distances and energies, per Fe or Co atom, are from rougher runs with fewer k-points, on the structure relaxed from parallel spins. With the two compared states relaxed and with the full k-points, the best other state whose large spins aren't parallel lies 147 meV per Fe or Co atom higher. The list leaves out further states, from +224 up."]}}